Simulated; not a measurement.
{"fragment": "SiHCl3", "formula": "SiHCl3", "covered_by": "Co*, 24 in the cell, or 20.5 a nm²", "face": "CoSi(100)", "about": "Part of a network of reactions for the thermal atomic layer deposition of CoSi on itself. The slab was cut from the crystal at rev-vdW-DF2's lattice (a = 4.419 Å), and is 7.5 Å thick, with its lowest 50% of atoms held and Co and Si outermost. In rev-vdW-DF2 it had the lowest surface energy, by only 1 to 3%, of 29 endings of 6 low-index faces that aren't polar, each in its smallest cell, at chemical potentials midway between those of the film's equilibria with its two neighbouring solids. In rev-vdW-DF2's tests of this slab with Cl, CO and an adatom, a finer k-mesh than the energies' moved an energy of adsorption by up to 0.008 eV (0.5%), a wider cell (where the site was the same) by 0.005 eV (0.3%), and more held layers by 0.01 eV (0.7%), where the percentages are of those energies' mean size. The clean slab has no moment in rev-vdW-DF2, but r²SCAN+rVV10 has a magnetic state that is 20 meV an atom lower, which isn't used.", "method": "Plane-wave PAW DFT in our DFT code. rev-vdW-DF2 made the structures and vibrations, from starts that learned potentials proposed, and r²SCAN+rVV10, optB88-vdW and RPBE are single points on those structures. optB88-vdW is close kin to rev-vdW-DF2, so their agreement shows little. RPBE has no dispersion, so it binds large fragments too weakly, to the slab and to each other. A star marks what is adsorbed. Energies are electronic, with no zero-point energy unless they say so. PET-MAD ran with D3 dispersion. The slab is Co48Si48, with its lowest 48 atoms held, in a cell of 1.17 nm² by 27.5 Å, with a dipole correction. Its k-mesh is 2×2 shifted for structures and 3×3 for energies, which are extrapolated from a Gaussian smearing of 0.2 eV. Each energy had a search for lower electronic states. rev-vdW-DF2's also tested for a magnet, and the other methods have spin only where it found one. In a bond or a structure the slab's atoms are marked (s) and the layer's (l), and z is from the slab's highest atom under the layer alone. Atoms count as bonded within 1.22 times the sum of their covalent radii plus 0.1 Å, and hollows of different stacking aren't told apart. Wavenumbers are with the slab held still, so by the reduced mass the stretch of a bond to one of its atoms is too low, by up to about half where that atom is much the lighter. The layer is held still too, so the stretch of a heavy atom's bond to one of its light atoms can be several times too low. The layer serves as the surface. Its atoms stay near their places in the lowest arrangement found in which all touch the slab, and none of the slab's moves by over about 1.8 Å. Each energy is taken against that layer alone. Whatever the equation names is added to the whole layer. Whether such a layer would form, or last at a process's temperature, isn't tested here.", "the_layer_alone_in_rev-vdW-DF2": {"copies_by_their_bonds": {"Co to 1 Co and 1 Si": 12, "Co to 2 Co and 3 Si": 6, "Co to 3 Co and 2 Si": 6}, "contacts_of_bonding_length_between_copies": {"Co–Co": 72}}, "known_errors": ["Against 9 binding energies of H, O and small molecules on Ru, Rh and Ir, derived from measurements, the mean absolute error was 0.33 eV (29% of the mean size) in rev-vdW-DF2, 0.49 (43%) in r²SCAN+rVV10, 0.33 (29%) in optB88-vdW and 0.29 (25%) in RPBE. In rev-vdW-DF2, all of them were too strong. RPBE's error is mostly that of NH₃ and two alkanes, which it binds too weakly or not at all. In rev-vdW-DF2, 7 differences between them of over 0.2 eV (0.61 on average) were 25% off, and 100% had the right sign. So rev-vdW-DF2 missed our pass mark (0.2 eV and 25%, with differences under 50% off and 85% right in sign). Trends between faces are barely tested. No measured case had a halogen, a precursor or a large ligand, or was on Mo or a compound.", "That check is of clean faces. Among spectators only two values were checked, water's binding among O on Ru and CO's barrier to burning among O on Rh (with 0.44 of a layer, against the measured 0.5), and the mean absolute error was 0.18 eV (20% of the mean size) in rev-vdW-DF2, 0.33 (37%) in r²SCAN+rVV10, 0.18 (21%) in optB88-vdW and 0.27 (30%) in RPBE. These are too few for a pass.", "A lower arrangement may exist. A fragment that is no step's reactant has seldom had such a start.", "Of 161 random states and tops on covered faces, a search twice as long from another seed found one lower by over 0.1 eV for 29 (18%), by 1.12 eV at most, and only a higher one for 25. It found one for 1 of the 2 that had none.", "In 14 random cases with no spin in the narrower cells, VASP's r²SCAN+rVV10 gave the saddles' heights over their two ends within 0.008 eV of this program's on average (1.0% of their mean size), and 0.04 eV at worst."], "search": "The learned potential PET-MAD relaxed 112 starts, and then 64 changes to the lowest. The starts brought the free molecule down onto the layer, so a lower form may lie behind a barrier. Another learned potential relaxed the lowest again, with more starts. DFT relaxed 5 of the proposed structures.", "reaction": "SiHCl3(g) → SiHCl3*", "its_energy_eV": {"covered": {"rev-vdW-DF2": -0.68, "optB88-vdW": -0.73, "RPBE": 0.35, "signs": "differ, but only by RPBE's"}, "clean": {"r²SCAN+rVV10": -1.27, "optB88-vdW": -1.19, "RPBE": 0.01}}, "rise_from_the_clean_face_eV": {"optB88-vdW": 0.46, "RPBE": 0.34, "signs": "agree"}, "in_rev-vdW-DF2": {"bonded": "Cl to 1 Co (×2)", "bonded_on_the_clean_face": "Si to 1 Co; Cl to 1 Co (×2)", "bonds_to_the_slab_Å": {"Cl1–Co(l)": [2.44], "Cl4–Co(l)": [2.42]}, "own_bonds_Å": {"Cl1–Si2": 2.08, "Si2–H3": 1.48, "Si2–Cl4": 2.08, "Si2–Cl5": 2.04}, "bader_charge_e": -0.03, "bader_charges_e": {"Cl1": -0.72, "Si2": 2.73, "H3": -0.6, "Cl4": -0.72, "Cl5": -0.72}, "work_function_eV": {"the_layer_alone": 5.01, "with_it": 4.45}, "moment_of_the_cell_μB": {"the_layer_alone": 41.32, "with_it": 40.47}, "wavenumbers_cm-1": "23 34 41 59 80 87 169 172 216 433 505 553 666 712 2189", "structure_Å": "Cl1 0.00 0.00 4.54; Si2 0.53 1.93 5.11; H3 1.77 2.35 4.43; Cl4 -1.04 3.19 4.58; Cl5 0.68 1.96 7.15; Co(l) -0.17 0.49 2.15; Co(l) -1.00 2.81 2.19"}, "notes": ["SiHCl3* is bound differently on the clean face (Si to 1 Co; Cl to 1 Co (×2)), so the two faces' values are of unlike states."], "doubts": ["Some of these results are doubtful; see the notes after them."], "notes_on_the_results": {"doubts": ["SiHCl3* has a moment, but r²SCAN+rVV10 would make the whole slab a magnet. So that method ran without spin, and its energy includes rev-vdW-DF2's change with spin, of -4.67 eV.", "On PET-MAD 79 of 112 starts of SiHCl3* broke up, so it may split as it lands. Its state is only the lowest that stayed whole.", "SiHCl3* on the clean face has a pose 0.54 eV lower in rev-vdW-DF2 that counts as broken, though its Si–H distance is only 1.91 Å, so its energy depends on where a bond is taken to end.", "In rev-vdW-DF2 4 of 5 starts of SiHCl3* on the clean face didn't stay as they were. The lowest of those became SiCl3* + H*, 0.54 eV below the given state, which may be short-lived.", "On PET-MAD 16 of 112 starts of SiHCl3* on the clean face broke up, so it may split as it lands. Its state is only the lowest that stayed whole.", "The layer alone has a moment, but r²SCAN+rVV10 would make the whole slab a magnet. So that method ran without spin, and its energy includes rev-vdW-DF2's change with spin, of -4.89 eV."]}, "run_times": ["a search for a fragment's layers with the learned potential PET-MAD (124 atoms): 4,373 s on 16 vCPUs (AMD EPYC).", "anneals by molecular dynamics, and relaxations with a learned potential, and not DFT (120 atoms): 119 s on one shared H100.", "relaxations with a learned potential, and not DFT, 2 runs (120 to 125 atoms): 2 to 19 s each on one shared H100.", "rev-vdW-DF2 relaxation of a slab in our DFT code, 9 runs (120 to 125 atoms): 285 to 1,254 s each on 16 vCPUs (AMD EPYC, Intel Xeon).", "rev-vdW-DF2 single point on a slab in our DFT code, with a search for lower electronic states, 3 runs (120 to 125 atoms): 258 to 279 s each on 32 vCPUs (AMD EPYC).", "a search for a fragment's poses with the learned potential PET-MAD (125 atoms): 2,045 s on 16 vCPUs (Intel Xeon).", "r²SCAN+rVV10 single point on a slab in our DFT code, with a search for lower electronic states, 2 runs (120 to 125 atoms): 289 to 546 s each on 16 vCPUs (AMD EPYC).", "rev-vdW-DF2 single point on a slab in our DFT code, with a search for lower electronic states, 3 runs (120 to 125 atoms): 54 to 682 s each on 16 vCPUs (AMD EPYC, Intel Xeon).", "optB88-vdW single point on a slab in our DFT code, with a search for lower electronic states, 2 runs (120 to 125 atoms): 281 to 536 s each on 32 vCPUs (AMD EPYC).", "RPBE single point on a slab in our DFT code, with a search for lower electronic states, 2 runs (120 to 125 atoms): 314 to 782 s each on 32 vCPUs (AMD EPYC, Intel Xeon).", "rev-vdW-DF2 force constants of an adsorbate by finite differences in our DFT code (125 atoms): 1,670 s on 16 vCPUs (AMD EPYC)."]}